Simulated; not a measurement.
{"material": "amorphous Sc₀.₈Si₀.₂O₁.₁₆N₀.₂₉ on GaN", "family": "amorphous insulators on GaN and silicon carbide", "design": {"channel": "GaN", "host": "Sc", "guest": "Si", "share": 0.2, "nitrogen": 0.2}, "what": "band alignment of amorphous Sc₀.₈Si₀.₂O₁.₁₆N₀.₂₉ on GaN(0001)", "method": "The line-up is the mean of 10 stacks in r²SCAN, and the insulator's edges are the median of 6 vibrating cells in dielectric-dependent PBE0. All were quenched with the learned potential PET-MAD. The channel's edges are HSE06's, with spin–orbit coupling. The code is our DFT code, but for the channel's lattice and spin–orbit shift and the permittivity, which are VASP's. The interfaces are abrupt, with no interlayer. A stack has a gap if r²SCAN gives it over 0.3 eV at its one k-point. The others are averaged in, and the barriers are unsound if they are the majority. VASP is version 6.6.1, in our patched build r9 for the channel, and our patched build r10 for the permittivity. Stacks and cells of the glass are tested by their structures, with limits of our own, and those that fail are left out of the means. A stack fails if no chain of bonds leads through its insulator, if it holds a molecule of N₂, or if it partly crystallised. A cell of the glass fails for either of the last two reasons, and also counts as partly crystallised if neighbouring cations' bond-order vectors q₆ overlap by over 0.5 on average. One with a bond between two anions is also run in r²SCAN on 2×2×2 k-points, and fails unless it has a gap of at least 0.5 eV there. Any that fail several tests are counted under only one. The method's own check against measurements was made without these tests. In 1 of the 6 cells of the glass that count, the conduction edge passes over a different number of empty levels in the snapshot than at rest, so its shift with the vibrations is partly a change of level. PET-MAD gives forces in two ways, as the gradient of its energy and by a quicker direct prediction, which needn't agree with it. The glass alone was quenched with the gradient. The stacks, and the glasses in the method's own check against measurements, were quenched with the direct forces. On average, the middles of the stacks' films are 90% as dense as the glass. The optical permittivity is from r²SCAN in VASP.", "check_against_measurements": {"summary": "Barriers for holes were compared with 18 photoemission values from three groups, mostly of simple oxides on GaN. A change of insulator within one group's values was 0.63 eV off, against 1.03 eV for predicting no change, but among the metal oxides alone it was hardly better than predicting no change. Barriers for electrons failed the same check (1.6 eV off, no better than no change), and oxynitrides, the interface's own dipole and the other properties are unchecked.", "properties": {"barrier for holes": {"bar": "missed, with an error in a change of 0.63 eV, where 0.5 was allowed and predicting no change gives 1.03", "least_change_taken_as_resolved": "0.65 eV"}}, "failed": {"barrier for electrons": "an error in a change of 1.63 eV, against a bar of 0.50 and 1.60 for predicting no change"}}, "known_limit": "Against 12 measured cases on GaN and SiC, ten of this method's conduction edges were within about 0.8 eV, as often high as low. MgO's was about 3 eV too low, and that of an oxide of Al and Ti 1.5 eV too high. So a change in the barrier for electrons between insulators was no better than predicting none.", "caveats": ["By our own rule, a cell is partly crystallised if its cations' strongest Bragg peak is over half a perfect crystal's. Glassy ones have 0.15 to 0.4 of it, and some lie between.", "The hybrid's gaps of these glasses can miss those of real films by about 2 eV either way. Silica's is 9.9 eV against a measured 8.9 (Afanas'ev and Stesmans, 2000), and MgO's barriers on GaN are 2.3 eV for holes and 0.1 for electrons, against a measured 1.2 and 2.8 (Supardan and colleagues, 2019)."], "percent_of_stacks_with_a_gap": 100.0, "channel_gap_ev": 3.154, "values": {"electron_barrier_ev": 2.027, "hole_barrier_ev": -0.198, "insulator_gap_ev": 4.983, "density_g_cm3": 3.492, "optical_permittivity": 4.276}, "standard_errors_of_sampling": {"electron_barrier_ev": 0.119, "hole_barrier_ev": 0.11, "insulator_gap_ev": 0.136, "density_g_cm3": 0.017, "optical_permittivity": 0.031}, "tests_of_the_structures": {"stacks": {"calculated": 10, "passed": 10}, "cells_of_the_glass": {"calculated": 6, "passed": 6}}, "definitions": "The barrier for holes is the channel's valence edge less the insulator's, and that for electrons is the insulator's conduction edge less the channel's. By our own rule, the glass's valence edge passes over one filled level for every 20 anions, which in oxides usually puts it 0.2 to 0.7 eV under the highest, and with nitrogen can put it further. Its conduction edge passes over up to as many empty levels that are spread over fewer than ten atoms.", "run_times": ["r²SCAN and HSE06 on the channel's crystal in our DFT code (4 atoms): 11 s on 16 vCPUs (Intel Xeon).", "melt and quench of the insulator on the channel with PET-MAD, 10 runs (299 atoms): 839 to 1,743 s each on 16 vCPUs (AMD EPYC, Intel Xeon).", "r²SCAN relaxation of the stack in our DFT code, 10 runs (389 atoms): 345 to 870 s each on 16 vCPUs (AMD EPYC, Intel Xeon).", "melt, quench and vibrations of the glass with PET-MAD, on its energy's gradient, 6 runs (110 atoms): 2,715 to 3,529 s each on 4 vCPUs (AMD EPYC, Intel Xeon).", "r²SCAN relaxation of the glass in our DFT code, 6 runs (110 atoms): 103 to 749 s each on 16 vCPUs (AMD EPYC, Intel Xeon).", "levels of the glass in our DFT code, once with HSE06 and twice with dielectric-dependent PBE0, 6 runs (110 atoms): 242 to 1,121 s each on 16 vCPUs (AMD EPYC, Intel Xeon)."]}